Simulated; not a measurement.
{"material": "amorphous SiO₂/largely crystalline HfO₂ with an oxide layer of 75% La and 25% Hg", "family": "dipole layers between amorphous silica and largely crystalline hafnia", "design": {"dopant": "La", "codopant": "Hg", "share": 25}, "added_cations_1e14_per_cm2": {"Hg": 1.81, "La": 5.44}, "method": "Learned potentials made this structure. NEP89 quenched the two films, and PET-MAD relaxed them, and then, with every mass set to 25 u, melted the middle of the stack at 5000 K, held it at 3200 K for 4.5 ps, cooled it to 1400 K in 9 ps and then to 100 K, and relaxed it. r²SCAN at 500 eV (PAW, Γ point, dipole correction) then relaxed it for up to 12 steps, towards 0.12 eV/Å. Atoms tagged 0 stayed where the potentials put them, and those tagged 2 moved as one body. The undoped stacks' and crystalline oxides' values were calculated beforehand in the DFT code, with the same PAW files. A threshold shift is the vacuum step of a blank, which is the same stack with a layer of HfO₂, less this stack's.", "check_against_measurements": "This method missed its check: for six elements, differences between mean shifts were 0.32 V off, where 0.25 was allowed and predicting no change gives 0.44. That supports a large change's direction, and not its size. The other quantities are unchecked. No measured shift was compared for Hg.", "limits": "There is no silicon channel, gate metal or fixed charge, and the layer was put at the interface by hand. The potentials have no explicit long-range electrostatics. PET-MAD's energies favour large dipoles more than r²SCAN's do, so it probably exaggerates differences between layers. The slab's free faces can set its gap. The melt's height is fixed by an assumed volume for each oxide, which the added thickness mostly repeats.", "note": "This is one small glass. Its step scatters from glass to glass by 0.6 to 1.2 V, depending on the layer, so only the mean of many is a prediction. A state's shares are as the DFT code divides it among the atoms, and another division would give other shares.", "zero_of_the_shifts": "The blank only adds HfO₂ to HfO₂, which should shift nothing, yet its vacuum step lies 0.26 ± 0.05 V from that of the stack with no layer, for an unknown cause. So the zero of these shifts is unsure by about that much, and those from the blank were mostly more negative than the measured ones.", "threshold_shift_of_all_cells_V": {"mean": -0.756, "standard_error": 0.068, "cells": 102, "mean_from_the_stack_with_no_layer": -0.483}, "left_out_of_the_mean_because": "the gap was under 0.2 eV", "r2SCAN": {"vacuum_step_hafnia_less_silica_eV": -0.138, "slab_gap_eV": 0.038, "highest_filled_state_shares": {"O": 0.96, "Si": 0.0, "Hf": 0.04, "Hg": 0.0, "La": 0.0}, "lowest_empty_state_shares": {"O": 0.95, "Si": 0.0, "Hf": 0.03, "Hg": 0.0, "La": 0.01}, "threshold_shift_V": -1.277, "largest_force_left_eV_per_angstrom": 0.065, "dopants": {"Hg": {"effective_coordination_number": 1.01, "oxygen_bond_angstrom": 2.139, "share_of_its_oxygens_on_Si": 0.0, "share_of_its_oxygens_on_Hf": 1.0}, "La": {"effective_coordination_number": 5.44, "oxygen_bond_angstrom": 2.415, "share_of_its_oxygens_on_Si": 0.22, "share_of_its_oxygens_on_Hf": 0.74}}, "Si_O_Si_bridges": 44, "oxygens_on_one_Si": 8, "O_O_bonds": 0}, "structure_from_the_learned_potentials": {"cell_angstrom": [10.5, 10.5, 29.0], "elements": "O O O O O Si Si O Si Si Si O Si Si O O O Si O Si Si O O Si Si Si O O O O O Si O O O O O O O O Si O O O Si O O O O O O O O Si O O O Si Si O Si Si Si O Si O Si O O O O O Hf O O O Hf O Hf O O O O O O O Hf O O O Hf Hf O O O O Hf O O O O O O Hf Hf O Hf O Hf O O Hf O O Hf Hf O O Hf O Hf O Hf O Hf O Hf O O Hf O Hf O O Hf O O O O O O O Hf Hf O O O O O Hg O La O La La Hg La O La O O O La", "tags": "1010110000001111001011010011000100110011101000010101110010110100101101102112222212121122122122212121111111122221112221122112111222121212212112111111111111111111111", "positions_angstrom": [[9.778, 7.641, 10.471], [6.463, 9.793, 5.064], [8.315, 5.984, 11.997], [7.145, 3.904, 5.444], [5.772, 5.247, 12.446], [9.348, 0.85, 8.838], [5.062, 9.721, 5.902], [4.737, 3.018, 5.988], [2.286, 0.317, 5.981], [1.471, 7.931, 7.25], [6.609, 5.971, 8.337], [3.157, 4.156, 7.718], [1.903, 5.097, 11.857], [9.657, 6.126, 11.083], [1.242, 8.15, 8.832], [1.512, 3.737, 12.619], [5.326, 6.929, 7.962], [5.747, 4.28, 6.179], [3.136, 5.89, 12.572], [3.699, 2.698, 7.177], [0.372, 8.775, 10.031], [4.685, 2.446, 11.009], [3.79, 0.089, 5.345], [4.477, 5.54, 13.472], [8.681, 3.822, 6.012], [6.807, 9.943, 8.331], [10.039, 10.137, 9.677], [1.46, 9.18, 11.183], [4.597, 8.189, 5.792], [6.177, 4.528, 7.73], [0.676, 4.201, 8.356], [3.78, 1.867, 9.863], [8.748, 3.639, 7.632], [8.982, 10.395, 5.124], [0.498, 5.983, 11.977], [6.696, 5.858, 9.945], [1.889, 9.407, 6.693], [8.011, 6.479, 7.616], [9.682, 2.275, 9.597], [7.717, 0.716, 8.844], [2.144, 4.09, 9.015], [4.516, 2.015, 8.396], [0.783, 5.079, 17.496], [9.978, 0.842, 7.341], [9.97, 1.032, 5.725], [5.452, 10.163, 7.441], [8.366, 7.775, 5.302], [2.331, 2.641, 9.699], [2.732, 6.909, 6.998], [8.663, 2.078, 13.275], [0.962, 0.732, 5.117], [2.972, 0.174, 12.682], [3.249, 0.334, 10.062], [2.973, 9.827, 11.285], [9.45, 2.54, 5.365], [2.49, 1.681, 6.855], [6.421, 7.716, 11.845], [7.912, 9.303, 5.642], [5.796, 9.07, 11.192], [6.374, 9.119, 9.644], [9.066, 6.73, 6.356], [6.758, 6.185, 11.535], [4.341, 6.862, 6.653], [4.889, 5.607, 5.748], [2.916, 0.045, 14.312], [9.337, 5.275, 5.674], [9.731, 3.769, 8.91], [1.371, 0.211, 14.711], [0.046, 7.358, 6.686], [2.269, 5.134, 10.246], [9.431, 4.926, 10.0], [7.828, 9.237, 7.276], [9.572, 9.419, 22.396], [9.399, 7.812, 18.094], [2.653, 3.116, 16.546], [0.184, 0.67, 22.117], [6.903, 7.669, 23.487], [5.752, 2.419, 23.927], [4.312, 2.417, 22.407], [2.944, 9.411, 23.869], [9.491, 9.511, 20.264], [0.5, 5.92, 23.932], [6.758, 5.123, 19.575], [5.752, 5.923, 23.927], [8.719, 4.044, 17.855], [1.594, 1.985, 19.116], [6.904, 4.17, 23.492], [2.942, 5.914, 23.88], [1.738, 6.779, 19.282], [0.185, 4.168, 22.12], [9.569, 2.42, 22.399], [0.111, 7.827, 19.717], [2.907, 0.668, 21.922], [5.432, 4.167, 22.111], [2.943, 2.41, 23.886], [9.478, 5.269, 15.427], [9.57, 5.92, 22.395], [1.6, 9.325, 19.482], [0.5, 2.417, 23.936], [4.105, 2.141, 20.322], [3.828, 0.596, 18.161], [9.298, 1.032, 17.718], [9.572, 2.453, 20.335], [9.432, 5.779, 17.309], [4.695, 3.103, 15.957], [4.086, 5.943, 20.116], [7.212, 8.459, 18.107], [5.434, 7.666, 22.101], [4.315, 5.916, 22.406], [2.91, 7.655, 21.921], [8.191, 2.423, 23.864], [3.524, 7.778, 19.419], [3.854, 1.106, 15.144], [1.533, 7.068, 15.186], [1.652, 7.665, 23.506], [1.65, 4.164, 23.512], [8.16, 4.169, 21.908], [5.59, 7.59, 18.721], [8.386, 4.125, 19.848], [8.16, 0.674, 21.907], [6.901, 0.67, 23.49], [7.367, 6.589, 17.133], [8.622, 0.789, 19.567], [8.191, 9.42, 23.857], [5.723, 5.528, 17.989], [9.626, 5.885, 20.16], [5.463, 1.825, 18.907], [2.907, 4.157, 21.928], [0.501, 9.417, 23.934], [4.317, 9.416, 22.398], [0.03, 2.602, 15.282], [1.652, 0.665, 23.508], [6.132, 2.541, 14.513], [0.188, 7.67, 22.112], [2.672, 0.506, 19.88], [5.752, 9.419, 23.92], [8.192, 5.923, 23.859], [4.127, 9.473, 20.332], [8.162, 7.667, 21.905], [6.4, 9.152, 16.414], [6.235, 4.374, 16.338], [5.43, 0.669, 22.105], [4.714, 10.256, 16.555], [3.358, 7.38, 15.841], [3.707, 9.231, 14.876], [3.788, 5.964, 17.171], [4.744, 3.574, 18.166], [6.896, 10.304, 18.961], [4.872, 6.794, 14.45], [9.919, 7.528, 14.619], [5.833, 1.499, 16.875], [0.247, 1.792, 13.124], [3.548, 8.657, 17.372], [1.0, 1.33, 16.992], [6.464, 2.079, 12.413], [7.238, 7.516, 14.789], [2.496, 4.364, 19.118], [3.972, 4.335, 14.411], [8.09, 2.832, 15.808], [4.175, 8.755, 11.228], [6.202, 10.34, 12.027], [7.199, 2.376, 19.613], [1.394, 4.547, 15.306]]}, "structure_after_r2SCAN": {"cell_angstrom": [10.5, 10.5, 29.0], "elements": "O O O O O Si Si O Si Si Si O Si Si O O O Si O Si Si O O Si Si Si O O O O O Si O O O O O O O O Si O O O Si O O O O O O O O Si O O O Si Si O Si Si Si O Si O Si O O O O O Hf O O O Hf O Hf O O O O O O O Hf O O O Hf Hf O O O O Hf O O O O O O Hf Hf O Hf O Hf O O Hf O O Hf Hf O O Hf O Hf O Hf O Hf O Hf O O Hf O Hf O O Hf O O O O O O O Hf Hf O O O O O Hg O La O La La Hg La O La O O O La", "tags": "1010110000001111001011010011000100110011101000010101110010110100101101102112222212121122122122212121111111122221112221122112111222121212212112111111111111111111111", "positions_angstrom": [[9.789, 7.644, 10.463], [6.463, 9.793, 5.064], [8.384, 5.991, 12.01], [7.145, 3.904, 5.444], [5.846, 5.161, 12.296], [9.358, 0.843, 8.835], [5.062, 9.721, 5.902], [4.737, 3.018, 5.988], [2.286, 0.317, 5.981], [1.471, 7.931, 7.25], [6.609, 5.971, 8.337], [3.157, 4.156, 7.718], [1.977, 5.123, 11.736], [9.704, 6.126, 11.077], [1.254, 8.151, 8.829], [1.625, 3.74, 12.468], [5.326, 6.929, 7.962], [5.747, 4.28, 6.179], [3.223, 5.889, 12.425], [3.699, 2.698, 7.177], [0.385, 8.768, 10.026], [4.641, 2.304, 11.012], [3.79, 0.089, 5.345], [4.566, 5.507, 13.297], [8.681, 3.822, 6.012], [6.807, 9.943, 8.331], [10.059, 10.137, 9.678], [1.491, 9.154, 11.175], [4.597, 8.189, 5.792], [6.177, 4.528, 7.73], [0.676, 4.201, 8.356], [3.743, 1.814, 9.828], [8.748, 3.639, 7.632], [8.982, 10.395, 5.124], [0.583, 6.001, 11.91], [6.778, 5.87, 9.924], [1.889, 9.407, 6.693], [8.011, 6.479, 7.616], [9.692, 2.268, 9.592], [7.724, 0.72, 8.837], [2.146, 4.08, 8.987], [4.516, 2.015, 8.396], [1.024, 5.338, 17.327], [9.978, 0.842, 7.341], [9.97, 1.032, 5.725], [5.452, 10.163, 7.441], [8.366, 7.775, 5.302], [2.318, 2.634, 9.685], [2.732, 6.909, 6.998], [8.832, 2.177, 13.07], [0.962, 0.732, 5.117], [3.039, 0.253, 12.521], [3.186, 0.276, 9.912], [3.006, 9.814, 11.186], [9.45, 2.54, 5.365], [2.49, 1.681, 6.855], [6.485, 7.702, 11.829], [7.912, 9.303, 5.642], [5.863, 9.059, 11.201], [6.402, 9.119, 9.643], [9.066, 6.73, 6.356], [6.843, 6.184, 11.516], [4.341, 6.862, 6.653], [4.889, 5.607, 5.748], [3.067, 0.043, 14.138], [9.337, 5.275, 5.674], [9.736, 3.766, 8.906], [1.511, 0.038, 14.549], [0.046, 7.358, 6.686], [2.32, 5.181, 10.139], [9.447, 4.907, 10.013], [7.828, 9.237, 7.276], [9.894, 9.484, 22.112], [9.705, 7.931, 17.819], [2.866, 3.263, 16.456], [0.506, 0.734, 21.833], [7.225, 7.733, 23.203], [6.074, 2.484, 23.642], [4.634, 2.482, 22.123], [3.266, 9.475, 23.585], [9.837, 9.555, 19.981], [0.822, 5.984, 23.648], [7.008, 5.177, 19.309], [6.074, 5.987, 23.642], [8.969, 4.181, 17.548], [1.85, 1.961, 18.883], [7.226, 4.234, 23.208], [3.264, 5.978, 23.596], [2.087, 6.678, 19.066], [0.507, 4.232, 21.836], [9.891, 2.484, 22.115], [0.404, 7.855, 19.445], [3.229, 0.732, 21.637], [5.754, 4.232, 21.826], [3.265, 2.474, 23.601], [9.765, 5.371, 15.132], [9.892, 5.984, 22.111], [1.978, 9.264, 19.19], [0.822, 2.481, 23.652], [4.4, 2.199, 20.02], [4.111, 0.673, 17.894], [9.627, 1.008, 17.489], [9.876, 2.539, 20.04], [9.622, 5.942, 16.965], [4.918, 3.156, 15.729], [4.412, 6.022, 19.888], [7.521, 8.532, 17.871], [5.756, 7.73, 21.817], [4.637, 5.98, 22.122], [3.232, 7.72, 21.637], [8.513, 2.488, 23.58], [3.856, 7.866, 19.085], [3.878, 1.174, 15.008], [1.9, 7.092, 14.948], [1.974, 7.729, 23.222], [1.972, 4.229, 23.228], [8.482, 4.234, 21.623], [5.91, 7.647, 18.479], [8.683, 4.194, 19.561], [8.482, 0.738, 21.623], [7.223, 0.734, 23.206], [7.659, 6.689, 16.89], [8.928, 0.848, 19.315], [8.513, 9.484, 23.573], [6.046, 5.594, 17.656], [9.899, 5.974, 19.886], [5.789, 1.86, 18.631], [3.229, 4.222, 21.644], [0.823, 9.482, 23.649], [4.639, 9.48, 22.114], [0.312, 2.617, 15.006], [1.974, 0.73, 23.224], [6.269, 2.55, 14.233], [0.51, 7.734, 21.828], [2.984, 0.534, 19.618], [6.074, 9.484, 23.636], [8.514, 5.988, 23.575], [4.46, 9.524, 20.032], [8.484, 7.732, 21.621], [6.692, 9.236, 16.127], [6.448, 4.472, 15.968], [5.752, 0.734, 21.821], [4.969, 10.35, 16.28], [3.698, 7.431, 15.604], [3.986, 9.29, 14.612], [4.105, 6.083, 17.029], [5.091, 3.632, 17.891], [7.186, 10.377, 18.686], [4.96, 6.752, 14.224], [10.591, 7.955, 14.352], [6.098, 1.552, 16.59], [0.423, 1.75, 12.895], [3.91, 8.75, 17.123], [1.263, 1.336, 16.74], [6.623, 2.095, 12.157], [8.143, 8.739, 14.576], [2.85, 4.289, 18.822], [4.072, 4.279, 14.209], [8.335, 3.062, 15.369], [4.236, 8.783, 11.195], [6.332, 10.308, 12.046], [7.515, 2.442, 19.328], [1.619, 4.591, 15.056]]}, "run_times": ["melt and quench of 2 cells with the learned potential PET-MAD, 64 runs (163 atoms): 2,840 to 6,545 s each on 4 vCPUs (AMD EPYC, Intel Xeon).", "r²SCAN relaxation, 112 runs (163 atoms): 130 to 1,193 s each on 16 vCPUs (AMD EPYC, Intel Xeon).", "HSE06 single point, 4 runs (163 atoms): 837 to 1,008 s each on 16 vCPUs (Intel Xeon)."]}